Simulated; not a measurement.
{"formula": "CdBeS2", "space_group": "Pmc2_1", "property": "barrier to an ion's migration", "of": {"ion": "Be", "charge": 2, "mechanism": "vacancy", "path": "the easiest"}, "method": {"name": "r²SCAN in a supercell, on paths from nudged elastic bands in the learned potential PET-MAD", "program": "The DFT code, with UPET 0.3.1 and ASE 3.30 for the paths", "known_error": "For doubly charged ions in crystals without moments we have compared only four barriers with measurements, which plain r²SCAN missed by 0.1 to 0.3 eV, three of them too low."}, "notes": ["The barrier is the least energy, above the lowest form of one isolated vacancy, at which the hops that were found join into an endless path. The energy to make the vacancy, its binding to other defects, and zero-point motion are left out.", "The potential's own figures and the size corrections come from structures that the learned potential PET-MAD relaxed and DFT didn't. The potential was trained on r²SCAN, and has no notion of charge.", "Each energy has its own size correction, for the strain between the defect and its periodic copies, which the potential finds in a cell of 288 atoms. By a sum over point charges, the charge's interaction with its copies makes the barrier too high by about 0.5 eV divided by the static permittivity, which wasn't calculated.", "The search follows a limited number of forms and hops, and can miss a lower path.", "Fixed settings of the search for hops, unless a run says otherwise: BFGS relaxes the defect's forms to 0.015 eV/Å or for 150 steps, whichever comes first. Each hop is first relaxed halfway along, in up to 5 of the roomiest ways past the atoms in between. Only hops that may bear on a barrier, and a few more, get a band, by one of those ways. Another way gets one only if its middle lies below that band's top, so a lower way can be missed. A band starts with 5 to 9 images between its ends, and has springs of 1 eV/Å² and the improved tangent. FIRE moves it to 0.3 eV/Å or for 25 steps, and then, with its top image climbing and looser limits for the others, to 0.04 eV/Å or for 80 steps. A band that passes a resting place is split there. A top image that hasn't settled is then moved on its own, by BFGS. A hop is given up if its ends relax to other places, if over 0.12 eV/Å is left on its top image, or if an atom jumps over 2.2 Å between images. In a larger cell BFGS relaxes each form and saddle to 0.01 eV/Å or for 110 steps, with a saddle kept from moving along its unstable mode, or along its band if none is found. It counts as lost there if its fastest atom's distance to one of its 4 nearest neighbours changes by over 0.3 Å. Any band still running 120 minutes into the search is stopped, and so is any relaxation at 180 minutes.", "Fixed settings of the denser bands in PET-MAD: up to 12 hops that still have no saddle, and may decide the easiest path or the barrier that was asked for, get such bands from two starts, and keep the lower. Those have 7 to 35 images between their ends, whatever number the run has set, and springs of 5 eV/Å². FIRE moves them whole for up to 250 steps, and only then do their top images climb, by BFGS. They are given up 220 minutes into the search, and in this potential the search's other two limits on time are 180 minutes longer than usual.", "Fixed settings of DFT's correction of a hop: it takes up to 10 quasi-Newton steps, which start from the potential's force constants and move no atom over 0.2 Å. They end once the next is predicted to change the energy by under 0.02 eV, or 0.06 after the last that is allowed, and that change is added. A saddle whose first forces reach 0.15 eV/Å (rms) is also tested by a step off it, if any step is left.", "The remaining notes are on the crystal's structure and ground state.", "The gap in r²SCAN is typically 20 to 30% too narrow, by our tests."], "structure": {"cell": {"a": 3.695, "b": 6.698, "c": 6.224}, "sites": [["Cd", "2a", 0, 0.1755, 0], ["Be", "2b", 0.5, 0.3453, 0.4942], ["S", "2a", 0, 0.193, 0.4058], ["S", "2b", 0.5, 0.3787, 0.8335]], "relaxed_in": "r²SCAN", "starting_structure": "a calculated one from the Alexandria database"}, "values": {"barrier_eV": 1.3, "path_crosses_the_crystal": "along a", "hops_calculated_in_DFT": [{"between": "two Be sites", "length_Å": 3.7, "direction": "along a", "saddle_above_the_lowest_form_eV": 1.3}], "neighbours_of_the_moving_ion": {"at_the_limiting_saddle": "2 S at 1.95 to 2.07 Å", "nearest_other_atom_there": "S at 2.38 Å", "nearest_S_there_had_they_not_moved": "1.74 to 2.08 Å", "nearest_S_when_it_is_on_its_lattice_site": "4 at 2.10 to 2.18 Å"}, "size_correction_in_the_barrier_eV": -0.2, "by_the_learned_potential_alone": {"barrier_eV": 1.35, "energies_along_the_limiting_hop_without_size_correction_eV": [0.0, 0.37, 1.03, 1.55, 1.47, 1.55, 1.06, 0.4, 0.0], "limiting_hop_bows_by_Å": 1.0}}, "ground_state": {"method": "r²SCAN", "program": "dft", "energy_above_hull_meV_per_atom": 63, "magnetic_order": "none"}, "notes_on_the_results": {"notes": ["The supercell has 48 atoms and repeats every 9.1 Å, with the crystal's lattice held. The vacancy is made by removing Be²⁺, against a uniform background charge, so no polaron goes with it.", "In the potential, and before any correction for the cell's size, the limiting hop has a resting place on the way, 0.08 eV below the saddle.", "On the potential's vacancy and saddle, r²SCAN found forces of 0.12 eV/Å (rms). Relaxing them in r²SCAN moved atoms by up to 0.08 Å. That took 1 step for the vacancy and 1 step for the saddle.", "Of 5 candidate hops, the potential has a finished band for 4. With no correction for the cell's size, it has the limiting hop's top at 1.55 eV. The lowest hops that this calculation left to the potential are one of 3.74 Å in the bc plane, with its top at 1.96 eV; one of 5.26 Å, at 2.13 eV; one of 5.58 Å in the bc plane, at 3.84 eV. Those with no finished band include one of 6.22 Å along c, whose roughly relaxed middle lies at 2.71 eV.", "By the potential alone, on structures that it relaxed and with its size corrections, joining hops into one network in the ac plane takes 0.51 eV more than its own easiest path.", "Joining hops into one network in all three directions takes 4.21 eV without a size correction, by a calculation that rests partly on structures which only the potential relaxed.", "In the supercell the potential has 1.55 eV for the saddle that limits its own easiest path, and on the same structures, with no atom moved, a second potential, PET-OMat, has 1.39 eV."]}, "run_times": {"this_property": ["The learned potential PET-MAD, relaxations and nudged elastic bands for a vacancy's hops, then single points of the smaller cell in PET-OMat (47 atoms, at least 4 paths, minima and saddles relaxed again with 287 atoms): 14 min on 16 vCPUs (AMD EPYC).", "The learned potential PET-MAD, finite-difference Hessian to precondition DFT's steps, 2 runs (47 atoms): 35 to 38 s each on 4 vCPUs (AMD EPYC).", "r²SCAN single point, 4 runs (47 atoms, 1 k-point, charged cell): 11 to 20 s each on 4 vCPUs, summing to 63 s.", "Together these used 4.0 vCPU-hours."]}}